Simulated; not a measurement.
{"formula": "Ca2Ir2In", "space_group": "Immm", "property": "surface energy and work function", "of": {"face": "(0 0 1)", "termination": "Ca, with Ir2In at 1.79 Å beneath it as cut"}, "method": {"name": "r²SCAN on a slab", "program": "dft", "known_error": "In our r²SCAN tests, work functions were 0.2 eV too low on average and up to 0.7 (37 faces of 16 crystals), and five elements' mean surface energies within 21% of measurement; compounds' are untested."}, "notes": ["The surface stress is rough: in our test on one face of a metal, it went from 0.8 to 1.9 N/m with the mesh and the thickness.", "The cut breaks 16.0 Ca–Ca (3.71 Å), 16.0 Ca–In (3.37 Å) and 16.0 Ca–Ir (3.09 Å) bonds per nm², for the two new faces together.", "The slab is bare and stoichiometric. A learned potential (PET-OMat) chose its cut and starting positions, from which r²SCAN relaxed it. A reconstruction may have been missed, and no other thickness was tried.", "The values leave out spin–orbit coupling."], "structure": {"cell": {"a": 4.286, "b": 5.849, "c": 8.771}, "sites": [["Ca", "4i", 0, 0, 0.296], ["Ir", "4g", 0, 0.2867, 0], ["In", "2b", 0, 0.5, 0.5]], "relaxed_in": "r²SCAN", "starting_structure": "a calculated one from the Alexandria database", "slab": {"atoms": 20, "thickness_A": 17.5, "surface_cell": {"a": 4.29, "b": 5.85, "gamma": 90.0}}}, "values": {"surface_energy_J_per_m2": 0.91, "work_function_eV": 2.03, "tensile_surface_stress_averaged_over_directions_N_per_m": 1.5, "outer_atoms_move_out_from_slab_middle_A": {"Ca": -0.17}}, "ground_state": {"method": "r²SCAN", "program": "dft", "energy_above_hull_meV_per_atom": 12, "magnetic_order": "none"}, "notes_on_the_results": {"notes": ["The remaining notes are on the crystal's structure and ground state.", "Spin–orbit coupling takes the ground state's density of states at the Fermi level from 0.36 to 0.49 per eV per atom."]}, "run_times": {"this_property": ["The learned potential PET-OMat, first guess at the structure, which DFT may not use (5 atoms): 11 s on 4 vCPUs (AMD EPYC).", "The learned potential PET-OMat, screening and relaxations of candidate slabs, 3 runs (at most 112 atoms): from 32 s (1 face) to 1.8 min (12 faces) on 16 vCPUs, summing to 2.9 min.", "r²SCAN relaxation in a fixed cell, 5 runs (cell with vacuum): from 17 s (20 atoms, 63 k-points, 4 steps) to 2.2 min (40 atoms, 28 k-points, 6 steps) on 16 vCPUs, summing to 4.3 min.", "r²SCAN single point, 8 runs: from 19 s (20 atoms, 130 k-points, cell with vacuum) to 1.7 min (40 atoms, 60 k-points, cell with vacuum) on 16 vCPUs, summing to 6.0 min.", "r²SCAN single point, 2 runs (5 atoms): 39 s (1,700 k-points) and 84 s (1,950 k-points) on 4 vCPUs (Intel Xeon).", "Together these used 3.7 vCPU-hours.", "These runs were for 5 cuts of its faces together."]}}